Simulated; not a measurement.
{"formula": "La6Cu2Au", "space_group": "Immm", "property": "Mössbauer parameters", "of": {"nucleus": "197Au"}, "method": {"name": "r²SCAN", "program": "dft", "known_error": "Those of linear gold(I) were 11 to 38% too small, and those of square-planar gold(III) up to 1.9 mm/s off, most of all where the measured one is near zero."}, "notes": ["Spin–orbit coupling is left out, which can move the gradients at and beside Au. In our tests it moved some heavy elements' by next to nothing, and Bi's in Bi₂Se₃ by over half.", "Where the asymmetry is near 1, the signs and Vzz's axis say little.", "The line was fitted to shifts from −1.47 to +2.45 mm/s, so one outside that range may be further off."], "structure": {"cell": {"a": 9.918, "b": 10.289, "c": 10.403}, "sites": [["La", "8l", 0, 0.3169, 0.2513], ["La", "8m", 0.1925, 0, 0.1694], ["La", "8n", 0.2732, 0.33, 0], ["Cu", "4g", 0, 0.1479, 0], ["Cu", "4i", 0, 0, 0.3806], ["Au", "2b", 0, 0.5, 0.5], ["Au", "2d", 0.5, 0, 0.5]], "relaxed_in": "r²SCAN", "starting_structure": "a calculated one from the Alexandria database"}, "values": {"sites": {"Au1": {"isomer_shift_mm_per_s": null, "quadrupole_splitting_mm_per_s": -1.45, "Vzz_1e21_V_per_m2": -12.1, "asymmetry": 0.91, "Vzz_axis": "along a"}, "Au2": {"isomer_shift_mm_per_s": null, "quadrupole_splitting_mm_per_s": 1.83, "Vzz_1e21_V_per_m2": 17.3, "asymmetry": 0.05, "Vzz_axis": "along b"}}}, "ground_state": {"method": "r²SCAN", "program": "dft", "energy_above_hull_meV_per_atom": 48, "magnetic_order": "none"}, "notes_on_the_results": {"notes": ["The parameters are for atoms at rest. Velocities are for the γ ray of 77.3 keV. The splitting has the sign of eQVzz, for the ground level's tabulated quadrupole moment Q of +547 mb (Stone, IAEA, INDC(NDS)-0833, 2021). A site's number counts its element's sites in the structure's order.", "At Au1 the isomer shift comes out as +5.45 mm/s.", "At Au2 the isomer shift comes out as +6.81 mm/s.", "By Löwdin's projections in the DFT code, Au1's d orbitals hold 9.56 electrons, and dxy + dx²−y² − (dxz + dyz)/2 − dz² is −0.02, with z along the axis of Vzz; Au2's d orbitals hold 9.56 electrons, and dxy + dx²−y² − (dxz + dyz)/2 − dz² is +0.01, with z along the axis of Vzz. These counts move charge from anions to cations, so they compare only between sites with like neighbours, and to about 0.03 electron. A positive imbalance makes Vzz more positive, but uneven p orbitals, which aren't counted, often outweigh it.", "The isomer shift is against a source in Pt, from the density at the nucleus by a straight line that is fitted to the measured shifts of 12 sites. It misses those by nearly a fifth of their range, so the shift isn't given as a value."]}, "run_times": {"this_property": ["r²SCAN single point with electric field gradients (18 atoms, 384 k-points): 2.1 min on 4 vCPUs (Intel Xeon).", "r²SCAN single point with electric field gradients on a coarser k-mesh as a check (18 atoms, 192 k-points): 3.0 min on 4 vCPUs (Intel Xeon).", "r²SCAN single point (18 atoms, 192 k-points): 69 s on 16 vCPUs (Intel Xeon).", "Together these used 39 vCPU-minutes."]}}